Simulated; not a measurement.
{"formula": "Bi2Te3", "space_group": "R-3m", "property": "the optical frequencies, with the atoms that move in each", "method": {"name": "lattice dynamics at Γ, starting from the crystal as relaxed in r²SCAN0", "program": "our DFT code", "run_in": "r²SCAN0", "as_run": ["Our DFT code calculated the vibrations at Γ by perturbation theory in r²SCAN0, for the relaxed crystal. The force constants come from a coarser k-mesh than usual, and are corrected by the change that r²SCAN shows between the two."], "in_general": "The harmonic frequencies at the zone centre of the primitive cell are calculated in the ground state's own method and magnetic order, for a metal or an insulator. They leave out the longitudinal shift, anharmonicity and the rest of the zone, so they can't show that a crystal is stable. Against 15 or more crystals' measurements, r²SCAN's and HSE06's highest frequency was typically 2 or 3% off, more if soft. Our DFT code gives the force constants, or VASP the forces on displaced atoms, from which our own scripts take them. The scripts impose the crystal's symmetry and the acoustic sum rule, and find the modes."}, "notes": ["Our DFT code calculated the vibrations at Γ by perturbation theory in r²SCAN0, for the relaxed crystal. The force constants come from a coarser k-mesh than usual, and are corrected by the change that r²SCAN shows between the two."], "structure": {"cell": {"a": 4.38, "c": 32.559}, "sites": [["Bi", "6c", 0, 0, 0.3961], ["Te", "3a", 0, 0, 0], ["Te", "6c", 0, 0, 0.2187]], "relaxed_in": "r²SCAN0", "starting_structure": "a measured one from the Crystallography Open Database"}, "values": {"lowest_optical_vibration_at_Γ_in_cm⁻¹": 37, "highest_vibration_at_Γ_without_the_longitudinal_shift_in_cm⁻¹": 152}, "notes_on_the_results": {"notes": ["Optical vibrations at Γ in cm⁻¹, each with the element that has the largest share of its kinetic energy: 37 (×2, 73% Bi), 52 (×2, 56% Te), 60 (53% Bi), 107 (×2, 96% Te), 110 (×2, 73% Te), 115 (97% Te), 144 (55% Te), 152 (53% Te). In a polar crystal these are the transverse frequencies.", "Each element's frequency in cm⁻¹, if one of its atoms moved in every primitive cell, all in step, with the other atoms held, as a root mean square over sites and directions: Bi 75 and Te 95. The root mean square of all the frequencies at Γ, with the three acoustic ones as zero, is 88 cm⁻¹."]}, "run_times": {"this_calculation": ["Our DFT code, r²SCAN0 DFPT Γ-point phonons with their ground state (5 atoms, 100 k-points): 12 min on 32 vCPUs (AMD EPYC).", "Our DFT code, r²SCAN DFPT Γ-point phonons with their ground state, 2 runs (5 atoms): 79 s (100 k-points) and 3.4 min (144 k-points) on 16 vCPUs (Intel Xeon).", "Together these used 7.6 vCPU-hours."]}}